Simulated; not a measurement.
{"formula": "LiMnOsO6", "space_group": "C2", "property": "refractive index and optical absorption", "method": {"name": "r²SCAN by independent particles, moved to HSE06's gap, without excitons, local fields, phonons or spin–orbit coupling", "program": "dft", "known_error": "We have no test on magnets, and in our tests on 54 other crystals with direct gaps over 1.2 eV, it missed the refractive index measured below the gap by 3% on average."}, "notes": ["Spin–orbit coupling, which is left out, may change the gap and this spectrum.", "The onsets share the error of HSE06's gap. In our tests on 44 magnetic insulators of 3d metals, HSE06 missed the measured gap, mostly an edge of absorption, by 0.7 eV on average, and was usually too wide.", "The remaining notes are on the crystal's structure and ground state.", "With spin–orbit coupling a gap in r²SCAN is usually too narrow, so it needn't be nearer the real one than the gap without.", "The magnetic orders were compared without spin–orbit coupling, which is strong on Os, and can change which is lowest.", "r²SCAN can choose the wrong magnetic order, or give one to a crystal that really has none."], "caution": "Some of these results are doubtful; see the notes after them.", "structure": {"cell": {"a": 4.942, "b": 8.822, "c": 4.991, "beta": 105.21}, "sites": [["Li", "2a", 0, 0, 0], ["Mn", "2b", 0, 0.5503, 0.5], ["Os", "2b", 0, 0.2202, 0.5], ["O", "4c", 0.1921, 0.3848, 0.703], ["O", "4c", 0.2383, 0.1795, 0.2728], ["O", "4c", 0.2468, 0.0785, 0.7199]], "relaxed_in": "r²SCAN", "starting_structure": "a calculated one from the Open Quantum Materials Database"}, "values": {"refractive_index_at_long_wavelengths": 2.65, "electronic_permittivity": 7.0, "refractive_index_at_589_nm": 2.9, "refractive_index_at_589_nm_by_polarisation": {"perpendicular to the ab plane": 2.58, "along a": 2.91, "along b": 3.19}, "birefringence_at_long_wavelengths": 0.549, "birefringence_at_589_nm": 0.613, "abbe_number": null, "onset_of_direct_absorption_at_1_per_μm_eV": 1.56, "onset_above_band_gap_eV": 0.02, "onset_of_direct_absorption_at_10_per_μm_eV": 1.72, "direct_absorption_at_589_nm_per_μm": 7.2, "efficiency_of_an_ideal_solar_cell_0.5_μm_thick_by_direct_absorption_percent": 29.2}, "ground_state": {"method": "r²SCAN", "program": "dft", "energy_above_hull_meV_per_atom": 136, "magnetic_order": "antiferromagnetic", "kind_of_order_is_decided_in_this_method": false}, "notes_on_the_results": {"notes": ["Every transition is moved up by 1.07 eV, which makes the least direct gap 1.56 eV, as in HSE06. That is also its band gap, to within 0.02 eV.", "The transition across r²SCAN's least direct gap is weak: its Kane energy 2|p|²/m is 0.02 eV, as a mean over polarisations. No transition at that point up to 3.0 eV higher has a mean Kane energy of 1 eV.", "Some polarisation reaches 1 per μm at 1.56 eV, and at 1.66 eV all of them do, a spread of 0.10 eV. The first polarisation lies nearly perpendicular to the bc plane and the last along c, 87° apart.", "Up to 9 eV, the mean ε₂, smoothed by 0.1 eV, has peaks of 3.4 at 1.8 eV, 8.8 at 3.5 eV and 6.6 at 4.8 eV.", "Light of 589 nm lies above the direct gap, so the index there is the real part of a complex one, which we haven't tested and which can change fast with the wavelength. The mean index doesn't rise from 656 nm to 486, where it is 3.03 and 2.84, so it has no Abbe number.", "Sunlight (AM1.5G) offers 27.4 mA/cm² above the band gap of 1.55 eV, of which a film 500 nm thick on a mirror, with no reflection at its front, absorbs 25.5. With only the radiative loss of a perfect absorber with that gap, a film's efficiency would be 29.2%. That is as uncertain as the absorption near the edge.", "The shift exceeds the gap that it corrects, so the strength of the absorption near the edge is uncertain. Where that absorption is strong, the index is uncertain too, even at long wavelengths. In a magnet one shift for all transitions is crude, and those within an ion's own shell, which colour many such crystals, are missing. If p, d or f levels of Os form a band edge, spin–orbit coupling mixes them, which can brighten a weak or forbidden transition, though not one that parity forbids, and can shrink the spread between polarisations.", "HSE06 can hold up moments and open a false gap in a compound of a 4d or 5d metal that is really a metal, as many ruthenates and molybdates are.", "The remaining notes are on the crystal's structure and ground state.", "Started from a learned potential's guess instead, DFT relaxes the crystal into another form, with space group P312 and 10.73 Å³ per atom, which is 8 meV per atom lower, and which the energy above the hull doesn't count.", "Without a U, the gap in r²SCAN of a compound with moments on an open d shell can be several times too narrow."]}, "run_times": {"this_property": ["HSE06 single point with band energies (18 atoms, 45 k-points, bands at 8 k-points, spin-polarised): 84 s on 16 vCPUs (Intel Xeon).", "r²SCAN single point with independent-particle optics (18 atoms, 180 k-points, 45-point k-mesh for the optics, 139 bands, k·p interpolation between the k-points, spin-polarised): 70 s on 16 vCPUs (Intel Xeon).", "r²SCAN single point with independent-particle optics (18 atoms, 180 k-points, 1 k-point for the optics, 41 empty bands, spin-polarised): 61 s on 16 vCPUs (Intel Xeon).", "Together these used 57 vCPU-minutes."]}}